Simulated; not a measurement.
{"formula": "ZrCuZn", "space_group": "P-6m2", "property": "orbital make-up of the electronic states", "method": {"name": "r²SCAN, with Löwdin's projections of the states", "program": "our DFT code", "known_error": "In our tests on 61 crystals, our DFT code and VASP agreed within 0.05 eV on a centre and 1 point on a share nine times in ten, but another choice of orbitals often changes a share by 10 to 60% of itself, and typically moves a centre by 0.1 eV, or by 0.3 for an early metal's d and 0.7 for a metal's p."}, "notes": ["Our DFT code projects the states on free atoms' orbitals, made orthogonal by Löwdin's method, and our own script averages over energy, so counts and shares are approximate.", "A shell's centre is the mean energy of the middle 80% of its filled states, over all its element's atoms, and its marks are the means around their 10% and 90% points. Its count includes its share of the bonds, so a formally empty shell has one too.", "In our tests against measurement (in arXiv:1505.05245 and arXiv:2007.11150), r²SCAN put the d states of Zn and Cd 1.6 to 3.2 eV too high.", "Energies are from the Fermi level, and states are counted down to −12 eV, or −17 for Zr 4d and Zn 3d. A shell may have gaps between its marks, so its centre is a mean and needn't be a level. Weight in a distant band can pull a mark far out, and the centre too.", "Densities of states are of both spins, and are converged to about 5%, except beside narrow peaks and in dips. Those at the Fermi level are averaged over about 0.1 eV, so beside a steep edge they take in its tail.", "The rest of the states lies in shells that aren't named, such as most elements' outer s, or in no orbital, as between the atoms. Most metals' empty p shells aren't projected on, so their neighbours' counts and shares take in part of that weight."], "caution": "The crystal's structure or ground state is in some doubt; see the notes after the results.", "values": {"filled_shells": {"Zr 4d": {"electrons_per_atom": 3.5, "centre_eV": -2.06, "lower_mark_eV": -5.2, "upper_mark_eV": -0.3}, "Cu 3d": {"electrons_per_atom": 9.7, "centre_eV": -3.3, "lower_mark_eV": -3.9, "upper_mark_eV": -2.5}, "Zn 3d": {"electrons_per_atom": 9.9, "centre_eV": -7.45, "lower_mark_eV": -7.6, "upper_mark_eV": -7.2}}, "states_at_the_fermi_level_per_eV_per_atom": 0.6, "mean_states_per_eV_per_atom_in_ranges_from_the_fermi_level": {"−1.5 to 0 eV": 0.65, "−0.3 to 0 eV": 0.69, "0 to 0.3 eV": 0.54, "0 to 1.5 eV": 0.51}, "shares_at_the_fermi_level_percent": {"Zr 4d": 61, "Cu 3d": 7, "Zn 3d": 1, "the rest": 31}, "states_at_the_fermi_level_per_eV_per_atom_of_its_element": {"Zr 4d": 1.1, "Cu 3d": 0.13, "Zn 3d": 0.018}}, "structure": {"cell": {"a": 4.365, "c": 2.881}, "sites": [["Zr", "1a", 0, 0, 0], ["Cu", "1d", "1/3", "2/3", 0.5], ["Zn", "1f", "2/3", "1/3", 0.5]], "relaxed_in": "r²SCAN", "starting_structure": "a calculated one from the Alexandria database"}, "ground_state": {"method": "r²SCAN", "program": "our DFT code", "energy_above_hull_meV_per_atom": 51, "magnetic_order": "none"}, "notes_on_the_results": {"notes": ["Within 1.5 eV of the Fermi level the density of states, per eV and atom and averaged over about 0.1 eV, is highest (0.89) at −1.10 eV. It stays above half of that from −1.58 to −0.68 eV, which reaches beyond those 1.5 eV. Within 1.5 eV of the Fermi level it is lowest (0.29) at +1.30 eV.", "The remaining notes are on the crystal's structure and ground state.", "Another structure of this formula, one from Alexandria in space group P-62m, lies 47 meV per atom below the crystal."]}, "run_times": {"this_property": ["Our DFT code, r²SCAN single point with density of states (3 atoms, 972 k-points, 6,647-point k-mesh for the density of states): 34 s on 4 vCPUs (Intel Xeon)."]}}